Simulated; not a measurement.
{"formula": "C6H16Br4Cu2N2", "space_group": "P2_1/c", "property": "effective masses", "method": {"name": "r²SCAN+rVV10 without spin–orbit coupling or phonons, as the bare bands' conductivity masses, averaged over each edge's carriers at 300 K", "program": "The DFT code and BoltzTraP2 26.3.1", "known_error": "We have no test on bands as narrow as its holes', whose masses depend strongly on the functional, and whose real carriers often hop as small polarons, while in our tests the electrons' masses of 12 semiconductors were 8% off HSE06's."}, "notes": ["The layers lie in the bc plane.", "A carrier's mass is the harmonic mean over directions.", "The distance to the next band is the least at one k-point, among the states within 0.1 eV of the edge.", "Coordinates of k are in the reciprocal axes of the conventional cell.", "The remaining notes are on the crystal's structure and ground state.", "r²SCAN binds monovalent Cu in halides too weakly against divalent Cu and the metal, by 0.3 to 0.5 eV for each Cu atom in our tests against measurement. So it makes the real CuCl, CuBr and CuI unstable, and halides with less Cu too stable.", "r²SCAN+rVV10 puts Cu's and Ag's filled d levels too high, so such a compound's gap is typically 0.6 to 1.1 eV too narrow, and can close."], "structure": {"cell": {"a": 8, "b": 7.673, "c": 11.877, "beta": 117.08}, "sites": [["N", "4e", 0.1717, 0.0918, 0.0377], ["H", "4e", 0.0127, 0.5996, 0.6546], ["H", "4e", 0.0571, 0.7481, 0.4871], ["H", "4e", 0.1089, 0.2109, 0.173], ["H", "4e", 0.1666, 0.6109, 0.2813], ["H", "4e", 0.2422, 0.2003, 0.0295], ["H", "4e", 0.2706, 0.0091, 0.1041], ["H", "4e", 0.3124, 0.0601, 0.8716], ["H", "4e", 0.3254, 0.6484, 0.4413], ["Cu", "4e", 0.4986, 0.5164, 0.1148], ["C", "4e", 0.0324, 0.1505, 0.0803], ["C", "4e", 0.0812, 0.0025, 0.9116], ["C", "4e", 0.231, 0.5523, 0.375], ["Br", "4e", 0.2198, 0.0418, 0.4166], ["Br", "4e", 0.4543, 0.7186, 0.7242]], "relaxed_in": "r²SCAN+rVV10", "starting_structure": "a measured one from the Crystallography Open Database"}, "values": {"electron_mass_mₑ": 0.76, "electron_masses_by_direction_mₑ": {"along b": 0.64, "along [10−1]": 0.65, "at 24° from [101]": 1.2}, "electron_mass_within_layers_mₑ": 0.67, "electron_density_of_states_mass_mₑ": 0.77, "effective_density_of_conduction_states_at_300_K_per_cm3": 1.7e+19, "conduction_bottom_at": "Γ", "distance_to_the_next_conduction_band_eV": 0.58, "hole_mass_mₑ": 11, "hole_masses_by_direction_mₑ": {"at 4° from c": 4.7, "along b": 20, "at 4° from the normal to the bc plane": 43}, "hole_mass_within_layers_mₑ": 7.6, "hole_density_of_states_mass_mₑ": 13, "effective_density_of_valence_states_at_300_K_per_cm3": 1.1e+21, "valence_top_at": "zone-boundary point k = (0.5, 0, 0)", "distance_to_the_next_valence_band_eV": 0.0}, "ground_state": {"method": "r²SCAN+rVV10", "program": "dft", "energy_above_hull_meV_per_atom": 77, "magnetic_order": "none"}, "notes_on_the_results": {"notes": ["The valence band comes within 0.02 eV of its top at Γ too."]}, "run_times": {"this_property": ["r²SCAN+rVV10 single point with band energies, 7 runs (60 atoms, 18 k-points): from 11 s (bands at 1 k-point) to 58 s (bands at 320 k-points) on 16 vCPUs (AMD EPYC), summing to 4.2 min.", "BoltzTraP2, band interpolation and Boltzmann transport (60 atoms, 10 bands, 432 irreducible k-points): 10 s on 4 vCPUs (Intel Xeon).", "Together these used 67 vCPU-minutes."]}}